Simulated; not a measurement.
{"formula": "BaSm2NiO5", "space_group": "Immm", "property": "refractive index and optical absorption", "method": {"name": "r²SCAN+U by independent particles, moved to HSE06's gap, without excitons, local fields, phonons or spin–orbit coupling", "program": "our DFT code", "known_error": "We have no test on magnets or with 4f electrons held in the core, and in our tests on 54 other crystals with direct gaps over 1.2 eV, it missed the refractive index measured below the gap by 3% on average."}, "notes": ["In a magnet one shift for all transitions is crude, and those within an ion's own shell, which colour many such crystals, are missing. The 4f electrons of Sm are held in the core, so every transition from or to them is missing, and the real crystal can absorb light below these onsets.", "The onsets share the error of HSE06's gap. In our tests on 44 magnetic insulators of 3d metals, HSE06 missed the measured gap, mostly an edge of absorption, by 0.7 eV on average, and was usually too wide.", "The remaining notes are on the crystal's structure and ground state.", "Sm is calculated as trivalent, with its 4f electrons held in the core, so their moment and levels are left out. Its PAW file is pslibrary's, regenerated with an added f projector that was set by agreement with VASP.", "Sm's empty 4f level may really lie below the conduction band, and narrow the gap.", "In our tests on oxides of divalent Mn or Ni, the gap in r²SCAN with a U was mostly too narrow, by up to 1.8 eV.", "r²SCAN+U can choose the wrong magnetic order, or give one to a crystal that really has none."], "structure": {"cell": {"a": 3.809, "b": 5.869, "c": 11.584}, "sites": [["Ba", "2a", 0, 0, 0], ["Sm", "4j", 0.5, 0, 0.2974], ["Ni", "2c", 0.5, 0.5, 0], ["O", "2d", 0.5, 0, 0.5], ["O", "8l", 0, 0.2409, 0.3538]], "relaxed_in": "r²SCAN+U (U = 2.4 eV on Ni)", "starting_structure": "a measured one from the Crystallography Open Database"}, "values": {"refractive_index_at_long_wavelengths": 2.04, "electronic_permittivity": 4.16, "refractive_index_at_589_nm": 2.08, "refractive_index_at_589_nm_by_polarisation": {"along a": 2.08, "along b": 2.06, "along c": 2.11}, "birefringence_at_long_wavelengths": 0.04, "birefringence_at_589_nm": 0.043, "abbe_number": 34, "onset_of_direct_absorption_at_1_per_μm_eV": 4.49, "onset_above_band_gap_eV": 0.92, "onset_of_direct_absorption_at_10_per_μm_eV": 5.04, "direct_absorption_at_589_nm_per_μm": 0, "efficiency_of_an_ideal_solar_cell_0.5_μm_thick_by_direct_absorption_percent": 0.0}, "ground_state": {"method": "r²SCAN+U", "program": "our DFT code", "energy_above_hull_meV_per_atom": 0, "magnetic_order_without_4f_moments": "antiferromagnetic"}, "notes_on_the_results": {"notes": ["Every transition is moved up by 0.94 eV, which makes the least direct gap 3.87 eV, as in HSE06. The band gap in HSE06 is 3.57 eV, and without phonons nothing is absorbed between the two.", "The transition across r²SCAN+U's least direct gap is weak: its Kane energy 2|p|²/m is 0.01 eV, as a mean over polarisations (0.04 along a, 0.00 along b and 0.00 along c). No transition at that point up to 3.0 eV higher has a mean Kane energy of 1 eV.", "Direct absorption that is under 1 per μm, but can still matter in a thick piece, begins at the least direct gap of 3.87 eV.", "Some polarisation reaches 1 per μm at 4.14 eV, and at 4.58 eV all of them do, a spread of 0.44 eV. By axis, it is first reached at 4.14 eV along a, 4.51 eV along b and 4.58 eV along c.", "Up to 11 eV, the mean ε₂, smoothed, has a peak of 6.2 at 9.2 eV."]}, "run_times": {"this_property": ["Our DFT code, HSE06 single point with band energies (18 atoms, 3×3×3 k-mesh, bands at 6 k-points, spin-polarised): 4.9 min on 16 vCPUs (AMD EPYC).", "Our DFT code, r²SCAN+U single point with independent-particle optics, 2 runs (18 atoms, 160 k-points, spin-polarised): 34 s (1 k-point for the optics, 69 empty bands) and 14 min (96 empty bands) on 16 vCPUs (AMD EPYC).", "Together these used 5.2 vCPU-hours."]}}